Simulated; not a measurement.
{"formula": "LaRh6As4", "space_group": "P-6m2", "property": "electric field gradients and quadrupole couplings", "method": {"name": "r²SCAN", "program": "dft", "known_error": "In our tests on 74 crystals, 83 quadrupole couplings of various elements lay typically 10% from the measured ones, and within 25% four times in five, though small ones can be far off."}, "notes": ["The gradients are for atoms at rest. Vzz is the tensor's principal value of largest size. A coupling is the size of eQVzz/h, for the isotope's tabulated quadrupole moment Q (Stone, IAEA, INDC(NDS)-0833, 2021). A site's number counts its element's sites in the structure's order."], "caution": "Some of these results are doubtful; see the notes after them.", "values": {"sites": {"La": {"Vzz_1e21_V_per_m2": -4.06, "asymmetry": 0.0, "isotope": "139La", "quadrupole_coupling_size_MHz": 20.2, "highest_NQR_line_MHz": 4.34}, "Rh1": {"Vzz_1e21_V_per_m2": 0.68, "asymmetry": 0.09}, "Rh2": {"Vzz_1e21_V_per_m2": -1.55, "asymmetry": 0.96}, "As1": {"Vzz_1e21_V_per_m2": -1.69, "asymmetry": 0.0, "Vzz_axis": "along c", "isotope": "75As", "quadrupole_coupling_size_MHz": 12.7, "highest_NQR_line_MHz": 6.37}, "As2": {"Vzz_1e21_V_per_m2": 4.87, "asymmetry": 0.81, "Vzz_axis": "at right angles to c", "isotope": "75As", "quadrupole_coupling_size_MHz": 36.6, "highest_NQR_line_MHz": 20.2}}}, "structure": {"cell": {"a": 7.205, "c": 3.897}, "sites": [["La", "1a", 0, 0, 0], ["Rh", "3j", 0.533, 0.467, 0], ["Rh", "3k", 0.2, 0.8, 0.5], ["As", "1c", "1/3", "2/3", 0], ["As", "3k", 0.8078, 0.1922, 0.5]], "relaxed_in": "r²SCAN", "starting_structure": "a calculated one from the Alexandria database"}, "ground_state": {"method": "r²SCAN", "program": "dft", "energy_above_hull_meV_per_atom": 17, "magnetic_order": "none"}, "notes_on_the_results": {"notes": ["By Löwdin's projections, As1's p orbital along the axis of Vzz holds 1.18 electrons, and the two across it 1.14 each on average; As2's p orbital along the axis of Vzz holds 1.09 electrons, and the two across it 1.18 each on average. These counts move charge from anions to cations, so they compare only between sites with like neighbours, and to about 0.03 electron. In our tests an imbalance of under 0.2 electron followed the gradient poorly.", "At La, Rh1 and Rh2, a coarser mesh of k-points may change the gradient by up to a quarter, or by 0.04 × 10²¹ V/m² where it is small.", "Where the asymmetry is near 1, Vzz's sign and axis say little."]}, "run_times": {"this_property": ["r²SCAN single point with electric field gradients, 2 runs (11 atoms): 25 s (637 k-points) and 61 s (1,296 k-points) on 4 vCPUs (AMD EPYC).", "r²SCAN single point (11 atoms, 637 k-points): 38 s on 4 vCPUs (AMD EPYC).", "Together these used 8.3 vCPU-minutes."]}}